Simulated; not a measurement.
{"material": "amorphous SiO₂/largely crystalline HfO₂ with an oxide layer of 75% P and 25% Pa", "family": "dipole layers between amorphous silica and largely crystalline hafnia", "design": {"dopant": "P", "codopant": "Pa", "share": 25}, "added_cations_1e14_per_cm2": {"P": 5.44, "Pa": 1.81}, "method": "Learned potentials made this structure. NEP89 quenched the two films, and PET-MAD relaxed them, and then, with every mass set to 25 u, melted the middle of the stack at 5000 K, held it at 3200 K for 4.5 ps, cooled it to 1400 K in 9 ps and then to 100 K, and relaxed it. r²SCAN at 500 eV (PAW, Γ point, dipole correction) then relaxed it for up to 12 steps, towards 0.12 eV/Å. Atoms tagged 0 stayed where the potentials put them, and those tagged 2 moved as one body. The undoped stacks' and crystalline oxides' values were calculated beforehand in the DFT code, with the same PAW files. A threshold shift is the vacuum step of a blank, which is the same stack with a layer of HfO₂, less this stack's. In trials with P alone, no chain of bonds joined the silica to the hafnia in 3 of 16 cells. The shift of such a cell is that of two separate faces with the oxide between them, and not of a bonded gate stack.", "check_against_measurements": "This method missed its check: for six elements, differences between mean shifts were 0.32 V off, where 0.25 was allowed and predicting no change gives 0.44. That supports a large change's direction, and not its size. The other quantities are unchecked. No measured shift was compared for P. No measured shift was compared for Pa.", "limits": "There is no silicon channel, gate metal or fixed charge, and the layer was put at the interface by hand. The potentials have no explicit long-range electrostatics. PET-MAD's energies favour large dipoles more than r²SCAN's do, so it probably exaggerates differences between layers. The slab's free faces can set its gap. The melt's height is fixed by an assumed volume for each oxide, which the added thickness mostly repeats.", "note": "This is one small glass. Its step scatters from glass to glass by 0.6 to 1.2 V, depending on the layer, so only the mean of many is a prediction. A state's shares are as the DFT code divides it among the atoms, and another division would give other shares.", "zero_of_the_shifts": "The blank only adds HfO₂ to HfO₂, which should shift nothing, yet its vacuum step lies 0.26 ± 0.05 V from that of the stack with no layer, for an unknown cause. So the zero of these shifts is unsure by about that much, and those from the blank were mostly more negative than the measured ones.", "threshold_shift_of_all_cells_V": {"mean": -0.594, "standard_error": 0.094, "cells": 126, "mean_from_the_stack_with_no_layer": -0.326}, "r2SCAN": {"vacuum_step_hafnia_less_silica_eV": -0.751, "slab_gap_eV": 2.835, "highest_filled_state_shares": {"Si": 0.0, "O": 0.96, "Hf": 0.04, "P": 0.0, "Pa": 0.0}, "lowest_empty_state_shares": {"Si": 0.0, "O": 0.08, "Hf": 0.0, "P": 0.0, "Pa": 0.92}, "threshold_shift_V": -0.876, "largest_force_left_eV_per_angstrom": 0.727, "dopants": {"P": {"effective_coordination_number": 3.94, "oxygen_bond_angstrom": 1.537, "share_of_its_oxygens_on_Si": 0.0, "share_of_its_oxygens_on_Hf": 0.65}, "Pa": {"effective_coordination_number": 4.37, "oxygen_bond_angstrom": 2.108, "share_of_its_oxygens_on_Si": 0.0, "share_of_its_oxygens_on_Hf": 0.27}}, "Si_O_Si_bridges": 48, "oxygens_on_one_Si": 0, "O_O_bonds": 0}, "structure_from_the_learned_potentials": {"cell_angstrom": [10.5, 10.5, 30.0], "elements": "Si Si O O Si O O Si O Si Si Si O O O O Si Si O O O O Si O O O O O Si O Si O O O O O Si O Si O Si O O O O O O O O O Si O Si Si Si Si O Si O O O O O Si Si O O O O O O Si O O O O O O Hf O O O O O Hf O O Hf O Hf O O Hf O O O Hf Hf O Hf Hf O O Hf O O O O Hf Hf O Hf Hf Hf O O O O Hf O O O O O O O Hf O Hf Hf O O Hf O O O O Hf Hf Hf O Hf O O P O O O O O P Pa P P O P O O O O Pa O O O O O P O O O O O", "tags": "1001111011100101110100101010010110101001110001111110100011100001001110101122122121122222211111211212222112122221212111122211111121222121212111221111111111111111111111111111", "positions_angstrom": [[7.134, 4.144, 11.978], [10.06, 7.42, 6.155], [2.42, 7.739, 7.293], [3.64, 8.185, 9.643], [10.148, 0.795, 12.185], [0.616, 3.478, 9.273], [6.09, 5.875, 9.723], [6.4, 3.985, 6.701], [5.376, 10.363, 10.37], [2.32, 1.395, 11.81], [7.436, 1.234, 12.404], [7.18, 6.887, 5.848], [9.618, 8.591, 7.207], [3.784, 0.995, 12.284], [2.889, 2.609, 8.217], [0.67, 9.138, 9.407], [0.594, 3.367, 10.874], [7.394, 4.934, 9.351], [6.654, 5.325, 5.759], [0.116, 4.791, 11.423], [2.307, 5.9, 5.498], [6.117, 7.909, 5.118], [4.913, 5.338, 10.757], [0.992, 3.598, 6.691], [4.134, 4.228, 9.868], [8.722, 7.001, 5.289], [9.935, 7.324, 11.206], [6.251, 1.048, 8.265], [8.091, 9.01, 7.571], [5.63, 4.715, 12.059], [3.432, 8.661, 8.143], [1.958, 0.604, 10.45], [1.143, 0.928, 12.945], [0.709, 1.144, 8.139], [7.356, 3.708, 10.417], [4.889, 4.062, 7.271], [9.385, 5.817, 11.152], [2.571, 5.163, 7.972], [4.986, 8.916, 5.743], [1.845, 8.175, 11.572], [1.481, 0.001, 9.009], [10.157, 9.811, 11.616], [0.806, 8.001, 5.251], [0.138, 6.085, 6.916], [6.625, 2.439, 6.12], [6.196, 0.283, 12.839], [7.6, 1.008, 10.78], [8.232, 5.346, 12.228], [10.111, 2.109, 11.238], [8.769, 5.729, 9.648], [3.399, 7.917, 11.21], [2.778, 10.134, 8.136], [0.409, 8.569, 10.927], [1.266, 2.675, 8.026], [3.678, 4.028, 8.337], [6.469, 0.862, 6.64], [3.872, 6.396, 11.382], [4.917, 10.366, 11.933], [7.24, 2.783, 12.821], [7.447, 4.266, 7.9], [7.717, 10.283, 6.584], [4.834, 8.659, 7.349], [3.55, 8.438, 5.056], [6.758, 0.252, 9.601], [1.484, 5.181, 6.746], [7.299, 7.582, 7.334], [2.03, 2.966, 11.555], [7.717, 9.528, 9.075], [8.849, 0.841, 13.134], [5.354, 0.035, 5.715], [4.29, 8.894, 12.154], [2.321, 7.546, 5.678], [9.659, 0.658, 16.171], [6.127, 9.877, 19.44], [3.615, 4.364, 24.893], [6.061, 7.858, 24.94], [4.466, 1.452, 19.13], [6.38, 6.107, 23.128], [7.497, 0.859, 23.408], [10.196, 4.268, 21.392], [3.66, 6.103, 22.932], [3.02, 4.307, 16.82], [8.34, 5.762, 19.168], [8.914, 9.606, 22.931], [7.498, 4.358, 23.414], [8.868, 7.859, 24.889], [3.614, 0.859, 24.883], [2.249, 7.856, 23.41], [6.056, 0.854, 24.933], [0.934, 3.216, 20.296], [2.442, 1.739, 20.769], [8.853, 10.441, 19.027], [9.599, 10.135, 20.765], [0.419, 5.869, 19.325], [8.862, 0.861, 24.885], [5.147, 7.309, 20.579], [1.236, 7.791, 19.431], [10.162, 6.106, 24.517], [2.738, 9.408, 14.902], [2.249, 4.358, 23.414], [4.914, 9.604, 24.512], [6.379, 2.609, 23.126], [1.134, 9.607, 23.13], [9.594, 4.881, 17.792], [3.789, 9.77, 19.845], [6.059, 4.354, 24.944], [10.085, 8.048, 20.672], [8.908, 2.612, 22.932], [4.911, 6.105, 24.52], [2.246, 0.858, 23.412], [3.659, 2.614, 22.934], [9.42, 6.154, 20.889], [7.5, 7.856, 23.414], [4.198, 2.771, 20.934], [1.13, 6.106, 23.123], [7.964, 0.87, 21.339], [0.553, 3.931, 16.752], [7.64, 7.255, 21.187], [8.594, 2.701, 20.738], [8.866, 4.364, 24.89], [3.662, 9.604, 22.928], [1.129, 2.607, 23.123], [1.06, 9.855, 19.807], [2.194, 7.567, 21.293], [2.543, 4.292, 21.174], [10.4, 1.545, 20.832], [8.154, 10.273, 17.215], [6.562, 6.98, 15.47], [10.161, 9.606, 24.519], [3.518, 6.167, 20.796], [0.811, 7.854, 24.94], [0.805, 0.858, 24.941], [4.911, 2.607, 24.519], [4.966, 4.576, 20.512], [0.809, 4.354, 24.94], [7.593, 4.441, 21.325], [3.618, 7.857, 24.882], [2.362, 0.593, 19.026], [10.16, 2.607, 24.517], [4.929, 8.164, 18.688], [2.02, 2.188, 15.8], [6.582, 5.871, 20.174], [6.385, 9.605, 23.12], [8.908, 6.109, 22.931], [6.929, 2.889, 17.751], [3.786, 8.919, 17.143], [5.728, 6.349, 18.232], [7.609, 9.387, 15.228], [3.141, 7.027, 18.985], [9.794, 3.277, 19.074], [1.915, 3.278, 16.869], [0.946, 0.167, 15.419], [10.245, 7.793, 16.541], [3.733, 8.543, 15.656], [6.41, 8.825, 17.219], [6.516, 8.469, 15.688], [7.116, 2.774, 19.28], [0.053, 8.591, 15.254], [7.943, 3.881, 17.111], [3.623, 7.046, 15.484], [5.04, 5.3, 16.277], [1.959, 2.626, 18.354], [9.123, 8.462, 17.325], [7.061, 1.503, 17.124], [1.682, 0.053, 17.281], [5.209, 0.954, 21.324], [5.033, 0.247, 19.988], [5.282, 4.365, 14.732], [5.545, 3.481, 17.515], [9.855, 6.33, 16.331], [1.015, 7.865, 17.413], [5.142, 9.01, 15.05]]}, "structure_after_r2SCAN": {"cell_angstrom": [10.5, 10.5, 30.0], "elements": "Si Si O O Si O O Si O Si Si Si O O O O Si Si O O O O Si O O O O O Si O Si O O O O O Si O Si O Si O O O O O O O O O Si O Si Si Si Si O Si O O O O O Si Si O O O O O O Si O O O O O O Hf O O O O O Hf O O Hf O Hf O O Hf O O O Hf Hf O Hf Hf O O Hf O O O O Hf Hf O Hf Hf Hf O O O O Hf O O O O O O O Hf O Hf Hf O O Hf O O O O Hf Hf Hf O Hf O O P O O O O O P Pa P P O P O O O O Pa O O O O O P O O O O O", "tags": "1001111011100101110100101010010110101001110001111110100011100001001110101122122121122222211111211212222112122221212111122211111121222121212111221111111111111111111111111111", "positions_angstrom": [[7.154, 4.221, 12.111], [10.06, 7.42, 6.155], [2.42, 7.739, 7.293], [3.655, 8.189, 9.636], [10.258, 0.835, 12.361], [0.616, 3.453, 9.287], [6.102, 5.873, 9.711], [6.4, 3.985, 6.701], [5.395, 10.383, 10.349], [2.39, 1.458, 11.746], [7.5, 1.25, 12.365], [7.18, 6.887, 5.848], [9.618, 8.591, 7.207], [3.832, 1.008, 12.3], [2.889, 2.609, 8.217], [0.664, 9.19, 9.455], [0.631, 3.403, 10.893], [7.417, 4.925, 9.377], [6.654, 5.325, 5.759], [0.158, 4.848, 11.388], [2.307, 5.9, 5.498], [6.117, 7.909, 5.118], [4.934, 5.333, 10.745], [0.992, 3.598, 6.691], [4.145, 4.227, 9.858], [8.722, 7.001, 5.289], [9.939, 7.382, 11.188], [6.251, 1.048, 8.265], [8.091, 9.01, 7.571], [5.616, 4.727, 12.065], [3.432, 8.661, 8.143], [2.049, 0.646, 10.411], [1.326, 0.985, 12.968], [0.709, 1.144, 8.139], [7.383, 3.773, 10.508], [4.889, 4.062, 7.271], [9.41, 5.863, 11.13], [2.571, 5.163, 7.972], [4.986, 8.916, 5.743], [1.879, 8.175, 11.576], [1.493, 0.02, 9.014], [10.294, 9.869, 11.737], [0.806, 8.001, 5.251], [0.138, 6.085, 6.916], [6.625, 2.439, 6.12], [6.264, 0.272, 12.791], [7.649, 1.028, 10.736], [8.276, 5.429, 12.219], [10.206, 2.145, 11.382], [8.791, 5.747, 9.626], [3.426, 7.92, 11.202], [2.778, 10.134, 8.136], [0.44, 8.616, 10.978], [1.266, 2.675, 8.026], [3.678, 4.028, 8.337], [6.469, 0.862, 6.64], [3.894, 6.401, 11.362], [4.974, 10.368, 11.912], [7.254, 2.77, 12.804], [7.447, 4.266, 7.9], [7.717, 10.283, 6.584], [4.834, 8.659, 7.349], [3.55, 8.438, 5.056], [6.783, 0.261, 9.594], [1.484, 5.181, 6.746], [7.299, 7.582, 7.334], [2.114, 3.029, 11.501], [7.722, 9.523, 9.069], [8.87, 0.867, 13.152], [5.354, 0.035, 5.715], [4.32, 8.91, 12.14], [2.321, 7.546, 5.678], [11.376, 0.757, 15.894], [8.0, 9.829, 19.458], [5.421, 4.384, 24.738], [7.867, 7.878, 24.785], [6.429, 1.416, 19.02], [8.186, 6.126, 22.973], [9.303, 0.878, 23.253], [12.012, 4.256, 21.16], [5.466, 6.123, 22.777], [4.916, 4.344, 16.537], [10.174, 5.737, 19.031], [10.72, 9.626, 22.776], [9.304, 4.377, 23.259], [10.674, 7.878, 24.734], [5.42, 0.879, 24.728], [4.055, 7.875, 23.255], [7.862, 0.873, 24.778], [2.786, 3.175, 20.085], [4.304, 1.73, 20.445], [10.734, 10.665, 18.893], [11.447, 10.201, 20.625], [2.216, 5.938, 19.144], [10.668, 0.88, 24.73], [6.974, 7.279, 20.437], [3.05, 7.854, 19.285], [11.968, 6.126, 24.362], [4.585, 9.619, 14.966], [4.055, 4.377, 23.259], [6.72, 9.624, 24.357], [8.185, 2.628, 22.971], [2.94, 9.626, 22.975], [11.451, 4.942, 17.648], [5.651, 9.777, 19.858], [7.865, 4.373, 24.789], [11.899, 8.12, 20.513], [10.714, 2.631, 22.777], [6.717, 6.124, 24.365], [4.052, 0.878, 23.257], [5.465, 2.634, 22.778], [11.259, 6.188, 20.75], [9.306, 7.876, 23.258], [6.011, 2.757, 20.773], [2.936, 6.125, 22.968], [9.791, 0.909, 21.178], [2.454, 4.068, 16.607], [9.462, 7.223, 21.01], [10.44, 2.737, 20.557], [10.672, 4.384, 24.735], [5.468, 9.624, 22.772], [2.935, 2.626, 22.968], [2.972, 9.898, 19.55], [3.976, 7.552, 21.144], [4.347, 4.291, 21.008], [12.245, 1.57, 20.733], [10.046, 10.353, 17.12], [8.276, 7.128, 15.288], [11.967, 9.625, 24.364], [5.315, 6.167, 20.654], [2.617, 7.874, 24.785], [2.611, 0.878, 24.786], [6.717, 2.626, 24.364], [6.763, 4.572, 20.347], [2.615, 4.374, 24.785], [9.416, 4.441, 21.188], [5.424, 7.877, 24.727], [4.346, 0.516, 18.671], [11.966, 2.627, 24.362], [6.746, 8.192, 18.626], [3.787, 2.278, 15.552], [8.408, 5.829, 20.017], [8.191, 9.625, 22.965], [10.714, 6.128, 22.776], [8.791, 2.956, 17.541], [5.612, 9.608, 17.31], [7.539, 6.354, 18.07], [9.5, 9.392, 15.161], [4.981, 7.119, 18.867], [11.669, 3.271, 18.865], [3.784, 3.345, 16.661], [2.671, 0.32, 15.167], [12.182, 7.893, 16.439], [5.611, 8.988, 15.873], [8.303, 8.832, 17.194], [8.349, 8.576, 15.645], [8.949, 2.941, 19.074], [1.932, 8.704, 15.147], [9.823, 3.92, 16.892], [5.643, 7.487, 16.092], [6.91, 5.424, 16.132], [3.894, 2.651, 18.1], [11.174, 8.641, 17.314], [8.905, 1.534, 16.997], [3.224, 0.226, 17.053], [7.035, 0.98, 21.274], [6.901, 0.228, 19.957], [6.965, 4.814, 14.364], [7.419, 3.525, 17.189], [11.658, 6.474, 16.235], [2.991, 7.852, 17.235], [6.997, 9.333, 15.172]]}, "run_times": ["melt and quench of 2 cells with the learned potential PET-MAD, 64 runs (172 atoms): 2,131 to 17,304 s each on 4 vCPUs (AMD EPYC, Intel Xeon).", "r²SCAN relaxation, 128 runs (172 atoms): 285 to 2,963 s each on 16 vCPUs (AMD EPYC, Intel Xeon).", "HSE06 single point, 4 runs (172 atoms): 396 to 627 s each on 16 vCPUs (AMD EPYC)."]}